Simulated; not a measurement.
{"material": "amorphous Si₇₇Sr₁₄Mg₉ oxide", "nominal_atomic_percent": {"Mg": 3.25, "O": 63.9, "Si": 27.8, "Sr": 5.05}, "how_its_cells_were_made": "The learned potential PET-MAD-S 1.6 cooled 6 melts of about 100 atoms (starting temperature 4100 to 4400 K) at 89 to 97 K/ps, with its pressure corrected to DFT's, to 45% of their starting temperature, and then to 300 K in a few ps. VASP, in r²SCAN+rVV10 without spin, then relaxed each glass's atoms and volume at 0 K. Springs kept the hot anions from pairing. So fast a quench leaves more disorder than a real glass has, and the composition may really crystallise or unmix.", "cell": "Number 4 of 6. One cell's values scatter about the glass's.", "atoms_in_the_cell": {"Mg": 3, "O": 64, "Si": 28, "Sr": 5}, "structure": {"method": "A learned potential's quench, last relaxed in r²SCAN+rVV10 by our DFT code.", "cubic_cell_side_angstrom": 11.349, "positions_angstrom": {"Mg": [[8.76, 5.13, 2.54], [0.38, 6.44, 8.83], [3.74, 6.65, 8.89]], "O": [[7.77, 9.1, 3.88], [3.62, 1.61, 1.74], [8.83, 10.09, 0.17], [1.4, 0.9, 7.45], [10.37, 11.05, 7.32], [7.66, 4.36, 5.19], [3.0, 10.76, 9.25], [6.52, 1.89, 0.32], [3.56, 3.73, 8.05], [9.93, 4.24, 4.0], [8.94, 11.2, 5.1], [3.63, 8.42, 2.19], [3.84, 1.48, 6.8], [10.65, 2.03, 8.43], [11.27, 9.34, 0.97], [7.81, 10.65, 7.46], [5.59, 2.03, 8.75], [7.48, 8.21, 10.38], [9.81, 3.92, 6.74], [7.49, 6.53, 2.96], [0.99, 1.92, 1.94], [2.0, 0.96, 4.89], [5.04, 4.03, 0.1], [5.59, 3.21, 2.47], [6.11, 6.01, 6.5], [11.05, 7.37, 7.35], [11.13, 4.61, 9.11], [2.73, 6.28, 3.77], [6.98, 0.18, 3.36], [3.15, 3.54, 3.48], [9.49, 10.7, 2.6], [3.74, 5.78, 1.63], [6.38, 10.61, 10.73], [5.61, 3.4, 6.45], [5.94, 6.82, 8.84], [2.96, 10.4, 6.63], [0.36, 11.08, 9.54], [6.84, 8.86, 1.47], [9.83, 5.05, 0.84], [1.48, 7.17, 1.48], [9.48, 6.29, 5.54], [9.37, 8.9, 6.15], [4.81, 1.48, 4.16], [4.54, 10.33, 3.56], [2.13, 0.53, 11.31], [3.21, 5.71, 10.46], [6.35, 8.55, 6.75], [1.89, 9.18, 10.88], [9.27, 8.14, 1.97], [0.28, 7.12, 10.6], [7.88, 5.61, 10.32], [7.54, 4.2, 1.14], [5.94, 10.96, 5.67], [8.31, 7.07, 7.7], [5.21, 10.4, 8.11], [2.17, 9.05, 4.22], [5.58, 6.59, 11.33], [2.13, 5.92, 7.91], [0.99, 3.59, 7.06], [2.29, 10.78, 2.24], [8.95, 3.18, 10.38], [5.1, 5.02, 4.43], [3.41, 8.35, 8.08], [2.8, 4.77, 5.73]], "Si": [[6.32, 10.15, 6.98], [10.92, 3.58, 7.91], [7.74, 8.04, 2.6], [4.28, 2.44, 2.98], [2.36, 4.46, 7.26], [9.14, 10.44, 6.51], [9.75, 9.58, 1.41], [3.5, 4.92, 4.29], [6.14, 4.66, 5.62], [6.8, 6.78, 10.29], [0.85, 8.17, 0.3], [7.28, 9.5, 0.03], [9.25, 4.68, 5.38], [1.75, 10.67, 10.29], [2.9, 7.0, 2.28], [3.66, 9.91, 8.02], [2.55, 0.63, 6.31], [0.04, 0.6, 8.19], [9.59, 7.4, 6.71], [6.21, 3.27, 0.97], [4.39, 5.51, 0.17], [8.29, 10.63, 3.7], [5.56, 0.05, 4.16], [2.13, 0.88, 1.58], [6.73, 7.14, 7.42], [3.1, 9.69, 3.14], [8.65, 4.46, 11.23], [4.71, 2.61, 7.57]], "Sr": [[0.69, 4.76, 0.12], [7.85, 1.23, 9.79], [0.51, 2.56, 4.14], [4.65, 0.85, 10.67], [1.86, 7.88, 6.09]]}}, "density": {"method": "The volume that VASP's r²SCAN+rVV10 gave after the learned potential's quench.", "known_error": "It was 4% from the measured density (root mean square) in 45 oxide glasses and dense films.", "g_per_cm3": 2.64}, "thermal_conductivity": {"method": "Calculated by the harmonic theory of Allen and Feldman, in r²SCAN+rVV10 without spin, by our plane-wave PAW DFT code. That relaxed the cell's atoms again at its volume, to 0.003 eV/Å, and found its force constants by perturbation theory, at 500 eV and Γ. They were interpolated to 4×4×4 wavevectors, with the long-ranged forces of the Born charges. A mode's diffusivity sums its couplings to the others by the heat flux, and we gave that sum's delta function a Gaussian's standard deviation of 1.4 meV, which is four spacings of the lower half of the modes. The modes have Bose–Einstein statistics, and the structure is frozen at every temperature. Anharmonicity, the long free paths of sound waves, any electrons' heat and a film's interfaces are left out.", "known_error": "It usually reads low, and it failed its check on films. For about 55 bulk oxide glasses at room temperature, it gave a median 0.8 of the measured value, and 0.65 to 1.1 for eight in ten. About a quarter of those were measured as diffusivities, which we multiplied by our own heat capacities. For 19 oxide and nitride films the median was 0.8 too, but that range was 0.5 to 1.6, and it predicted the changes between one laboratory's films no better than assuming none. In–Zn and In–Ga–Zn oxides read 0.45 to 0.75, and no oxide of Hf or Zr could be checked. Other temperatures are nearly unchecked, and the cold values can be much lower still, as Si₃N₄'s was at 100 K.", "at_300_k_w_per_m_k": 0.779, "along_x_y_and_z_at_300_k_w_per_m_k": [0.759, 0.799, 0.778], "by_temperature_w_per_m_k": {"100 K": 0.395, "150 K": 0.542, "200 K": 0.645, "250 K": 0.721, "300 K": 0.779, "400 K": 0.86, "500 K": 0.911, "600 K": 0.945}}, "dielectric_response": {"method": "Perturbation theory in r²SCAN+rVV10 by our DFT code, on a shifted 2×2×2 mesh, with the ions' part from the harmonic modes at Γ. One soft mode can dominate that part in a cell.", "known_error": "These weren't themselves checked against measurements. In 356 oxide cells both constants were a median 2% above those of a method in VASP, whose static constant erred by about 25% against measured oxides. That one was 1.6 to 1.8 times too high for five of nine films with much La or Zr, and only 0.4 to 0.6 of the four highest measured constants, those of Nb₂O₅, SrTa₂O₆, LaLuO₃ and a bismuth borate.", "electronic_dielectric_constant": 2.33, "static_dielectric_constant": 6.42, "mean_born_charges_e": {"Mg": 1.97, "O": -1.66, "Si": 3.16, "Sr": 2.41}}, "run_times": ["r²SCAN+rVV10 relaxation, perturbation theory with a field and Allen–Feldman sums in our DFT code (100 atoms): 484 s on 16 vCPUs (AMD EPYC)."]}